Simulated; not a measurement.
{"molecule": "Ru(CO)4(NCMe)", "what": "How (acetonitrile)tetracarbonylruthenium ionises, takes up an electron and breaks into ions, in the gas", "formula": "C6H3NO4Ru", "ligands": {"CO": "carbonyl", "NCMe": "acetonitrile"}, "about": "Each species is calculated as one molecule in vacuum, in its lowest form found. Molecules are chosen to fill series, and some have never been made.", "series": ["The ions of M(CO)4(NCMe), in the gas", "The ions of Ru(CO)4L (L neutral), in the gas", "Ions by the loss of CO from M(CO)4(NCMe), in the gas", "Ions by the loss of CO from Ru(CO)4L (L neutral), in the gas", "Ions by the loss of NCMe from M(CO)4(NCMe), in the gas", "Ions by the loss of L from Ru(CO)4L (L neutral), in the gas"], "method": {"program": "PySCF 2.15.1, with density fitting. Our own code converges most of its orbitals, by direct minimisation, moves the atoms, and does some of its sums in a faster order.", "structures": "Relaxed in ωB97X-D3(BJ) and def2-TZVP (def2-SVP on C and H past 12 atoms), with core potentials beyond Kr, and with diffuse s and p functions for an anion. Differences of its forces gave the harmonic vibrations. Hirshfeld's charges and spins rest on spherical, spin-restricted Hartree–Fock atoms in their ground configurations, with fractional fillings.", "search": "A neutral's shapes, conformers and spins were searched with the learned potential OrbMol-v2, and then with DFT. Each ion was relaxed in its likely spins, first in def2-SVP, from the neutral's structure, from forms that the potential proposed and, with up to 8 atoms, from stretched and bent ones. It's the lowest form that any start reached, even if its bonds changed. Other isomers weren't searched for, and may lie lower. Anions were also given a start with an acetonitrile bound side-on. DFT then also relaxed Ru(CO)4(NCMe)⁻ and Ru(CO)3(NCMe)⁻ from the potential's forms with an acetonitrile split into CH3 and CN on the metal. DFT then also relaxed Ru(CO)4(NCMe)⁻ from the potential's forms with CN on the metal, and the acetonitrile's CH3 on a CO. No neutral had such a start, so an affinity to one of those forms includes the energy of its change of bonds. Whatever its spin, such a further form is given only if, with the shared terms, it's over 0.05 eV below the first in ωB97M-V, and below it in another functional too.", "energies": "Differences of single points on those structures, with all electrons and scalar relativity (X2C), in x2c-TZVPPall with diffuse s, p and d functions (on H, x2c-TZVPall with a diffuse s). Each electronic state is the lowest found in ωB97X-D3(BJ), and the other methods start from it. Open shells are unrestricted, and so is a singlet where that was found to lower it. The main method is ωB97M-V, whose VV10 term is added after convergence, and B2GP-PLYP is a double hybrid. Each species has the spin that is lowest in ωB97M-V, unless all three other functionals put another lower. PBE0, and r²SCAN more so, tend to spread a hole or an extra electron too widely, which makes such ions too stable. An anion counts only if it holds its electron, in ωB97M-V and at its own structure, since the energy of one that doesn't depends on the basis.", "shared_terms": "Every method's value includes the same spin–orbit shift, from two-component X2C with Boettger's screening, in a split-valence basis, with 30% exact and 70% non-collinear Slater exchange, whose spin part is scaled where a transition metal's spin would otherwise change. In tests that scaling itself lowered a state by up to 0.14 eV (2% of an ionisation energy), and which states had it isn't recorded. The shift can also miss much of a degenerate level's lowering, which matters most in small radicals of heavy metals. Adiabatic values and thresholds are for 0 K, with the same unscaled zero-point energies. Vertical ones have none. An affinity is positive where the anion lies below the neutral.", "neutrals_whose_search_was_refined_in_PBE0-D3(BJ)_in_dft": ["Ru(CO)4(NCMe)", "Ru(CO)3(NCMe)", "CO", "Ru(CO)4", "MeCN"]}, "checks_against_measurements": ["On 24 measured vertical ionisation energies of transition metals' compounds (d⁰ and d¹⁰ halides and oxides, metallocenes and two carbonyls), ωB97M-V is off by a mean of 0.22 eV (2.3%), which passes the limit of 5% that was set beforehand, as do its trends. It had no case like this one, so this counts as unchecked.", "On 23 measured adiabatic ionisation energies of transition metals' compounds (small oxides, carbonyls, Cp compounds and three monofluorides), ωB97M-V is off by a mean of 0.22 eV (2.9%), which passes the limit of 5% that was set beforehand, as do its trends. It had no case like this one, so this counts as unchecked.", "On 36 measured adiabatic electron affinities of transition metals' compounds (mostly oxides and carbonyls, with only two halides), ωB97M-V is off by a mean of 0.20 eV (9.8%), which passes the limit of 12% that was set beforehand, as do its trends. It had no case like this one, so this counts as unchecked.", "On 14 measured vertical detachment energies (two thirds of them of metal halides' closed-shell anions), ωB97M-V is off by a mean of 0.13 eV (2.7%), but that is too few to judge. It gave no value for 1 more. Its mean signed error is -2.0%, and its largest is 0.22 eV. Its differences between related molecules are 17% off, and 5 of the 5 that are clearly not zero have the right sign. The other methods' mean errors are PBE0-D3(BJ) 11.1% on 14, r²SCAN-D4 15.0% on 14, B2GP-PLYP-D3(BJ) 5.4% on 14, CCSD(T) 1.2% on 14.", "On 16 measured thresholds of dissociative ionisation (of halomethanes, three hydrides and three carbonyls), ωB97M-V is off by a mean of 0.25 eV (2.1%), which passes the limit of 3% that was set beforehand, as do its trends. It had no case like this one, so this counts as unchecked.", "Vertical affinities and the other thresholds have no check of their own."], "check_of_the_search": "120 of these molecules, of up to 25 atoms, were drawn at random and calculated again from other starts, with twice the search. Of 63 main-group ones, 59 kept their ionisation energies and adiabatic affinity within 0.05 eV (about 0.5% of an ionisation energy), and in 1 a value changed by over 0.2 eV or only one search found the ion. Of 57 with a transition metal, 54 kept their ionisation energies and adiabatic affinity within 0.05 eV (about 0.5% of an ionisation energy), and in none a value changed by over 0.2 eV or only one search found the ion.", "check_in_a_second_code": "Psi4 1.11 repeated ωB97M-V's single points for 56 small molecules drawn at random, from its own first guess and with no search for the electronic state. Of 99 adiabatic ionisation energies and affinities, 88 agree within 0.02 eV (about 0.2% of an ionisation energy, or 1% of an affinity), and 9 differ by over 0.1 eV. In 8 of those Psi4's total energies are the higher, as they would be if it stopped in a higher state. The median difference is 0.3 meV. ", "doubts": ["Some of these results are doubtful; see the notes after them."], "ionisation": {"vertical_ionisation_energy": {"eV": {"ωB97M-V": 7.44, "PBE0-D3(BJ)": 7.59, "r²SCAN-D4": 7.67, "B2GP-PLYP-D3(BJ)": 7.84}, "agreement": "They agree on its sign, and span 0.40 eV (5% of ωB97M-V's).", "of_which_eV": {"spin–orbit": -0.04}}, "adiabatic_ionisation_energy": {"eV": {"ωB97M-V": 6.41, "PBE0-D3(BJ)": 6.61, "r²SCAN-D4": 6.77, "B2GP-PLYP-D3(BJ)": 6.88}, "agreement": "They agree on its sign, and span 0.47 eV (7% of ωB97M-V's).", "of_which_eV": {"zero-point": 0.01, "spin–orbit": 0.0}}, "the_ion's_relaxation_from_the_neutral's_structure_in_ωB97M-V_eV": -1.08, "the_orbital_that_is_emptied_in_ωB97M-V": {"percent_on": {"Ru 4d": 51, "C 2p": 21, "O 2p": 14, "C 2s": 10, "beyond the free atoms' filled and partly filled shells": 4}, "rms_radius_Å": 1.8, "without_that_electron_it_is_a": "doublet"}}, "attachment": {"adiabatic_electron_affinity": {"the_ion_is": "loosely held pieces", "eV": {"ωB97M-V": 1.3, "PBE0-D3(BJ)": 1.46, "r²SCAN-D4": 1.61, "B2GP-PLYP-D3(BJ)": 1.5}, "agreement": "They agree on its sign, and span 0.31 eV (24% of ωB97M-V's).", "of_which_eV": {"zero-point": 0.08, "spin–orbit": 0.0}}, "anion's_vertical_detachment_energy": {"the_ion_is": "loosely held pieces", "eV": {"ωB97M-V": 3.12, "PBE0-D3(BJ)": 3.31, "r²SCAN-D4": 3.41, "B2GP-PLYP-D3(BJ)": 3.46}, "agreement": "They agree on its sign, and span 0.34 eV (11% of ωB97M-V's).", "of_which_eV": {"spin–orbit": -0.01}}, "the_extra_electron's_orbital_in_the_relaxed_anion_in_ωB97M-V": {"percent_on": {"Ru 4d": 35, "C 2p": 30, "O 2p": 14, "C 2s": 11, "beyond the free atoms' filled and partly filled shells": 7}, "rms_radius_Å": 1.9, "without_that_electron_it_is_a": "singlet"}, "notes": ["At the neutral's structure, Ru(CO)4(NCMe)⁻ isn't bound in these calculations, so no vertical affinity is given.", "Ru(CO)4(NCMe)⁻ has 1 stretched or broken Ru–N bond (6.51 Å). Without the long bond, its pieces are C4O4Ru (Hirshfeld charge -0.95) and C2H3N (Hirshfeld charge -0.05).", "A spectrum is unlikely to show the adiabatic value, since that form is so unlike the neutral, and a barrier may lie between them.", "With its dipole of 7.5 D in ωB97M-V, the neutral probably does hold an electron at its own structure, in a diffuse orbital, by up to a few tenths of an eV."]}, "breaking": {"a_threshold_is": "The least energy that an electron has to bring, for two parts at rest in their lowest forms. An ion can appear later than that, since no barrier or rate of breaking is calculated, and attachment happens only at the molecule's resonances, which aren't calculated either. A negative threshold means that the step gives out energy. To break a bond into neutrals or an ion pair, an electron usually has to excite the molecule first, which can take several eV more than the energy given. Only the breaks that are listed were calculated, and another, such as one within a ligand or the loss of H2 or HX, may need less.", "breaks": [{"parts": [{"species": "Ru(CO)3(NCMe)", "name": "(acetonitrile)tricarbonylruthenium", "spins": {"Ru(CO)3(NCMe)": "singlet", "Ru(CO)3(NCMe)⁺": "doublet", "Ru(CO)3(NCMe)⁻": "doublet"}, "in_ωB97M-V_eV": {"adiabatic ionisation energy": 6.21, "adiabatic electron affinity, to Ru(CO)3(NCMe)⁻ (rearranged)": 2.02}, "notes": ["Ru(CO)3(NCMe)⁻ has 1 stretched or broken Ru–N bond (3.25 Å), 1 stretched or broken C–C bond (2.86 Å) and 2 new Ru–C contacts at a bonding distance (2.09, 2.16 Å).", "In ωB97M-V a doublet form of Ru(CO)3(NCMe)⁻ with no acetonitrile split lies 1.07 eV higher at 0 K, and gives an affinity of 0.96 eV."]}, {"species": "CO", "name": "carbon monoxide", "spins": {"CO": "singlet", "CO⁺": "doublet"}, "in_ωB97M-V_eV": {"adiabatic ionisation energy": 14.21}, "notes": ["No form of CO⁻ was found that holds its electron and lies less than 1 eV above CO, in ωB97X-D3(BJ) and without zero-point energy."]}], "thresholds": [{"bond dissociation energy at 0 K": "Ru(CO)4(NCMe) → Ru(CO)3(NCMe) + CO", "eV": {"ωB97M-V": 1.09, "PBE0-D3(BJ)": 1.24, "r²SCAN-D4": 1.3, "B2GP-PLYP-D3(BJ)": 1.17}, "agreement": "They agree on its sign, and span 0.21 eV (19% of ωB97M-V's).", "of_which_eV": {"zero-point": -0.09, "spin–orbit": 0.0}}, {"dissociative ionisation": "e⁻ + Ru(CO)4(NCMe) → Ru(CO)3(NCMe)⁺ + CO + 2 e⁻", "eV": {"ωB97M-V": 7.3, "PBE0-D3(BJ)": 7.76, "r²SCAN-D4": 8.05, "B2GP-PLYP-D3(BJ)": 8.07}, "agreement": "They agree on its sign, and span 0.77 eV (11% of ωB97M-V's).", "of_which_eV": {"zero-point": -0.08, "spin–orbit": -0.01}, "dissociation_energy_of_Ru(CO)4(NCMe)⁺_into_these_in_ωB97M-V_eV": 0.9}, {"dissociative ionisation": "e⁻ + Ru(CO)4(NCMe) → Ru(CO)3(NCMe) + CO⁺ + 2 e⁻", "eV": {"ωB97M-V": 15.31, "PBE0-D3(BJ)": 15.21, "r²SCAN-D4": 15.13, "B2GP-PLYP-D3(BJ)": 15.19}, "agreement": "They agree on its sign, and span 0.18 eV (1% of ωB97M-V's).", "of_which_eV": {"zero-point": -0.08, "spin–orbit": 0.0}, "dissociation_energy_of_Ru(CO)4(NCMe)⁺_into_these_in_ωB97M-V_eV": 8.9}, {"dissociative attachment": "e⁻ + Ru(CO)4(NCMe) → Ru(CO)3(NCMe)⁻ (rearranged) + CO", "eV": {"ωB97M-V": -0.93, "PBE0-D3(BJ)": -0.64, "r²SCAN-D4": -0.7, "B2GP-PLYP-D3(BJ)": -0.67}, "of_which_eV": {"zero-point": -0.18, "spin–orbit": 0.0}}, {"ion pair": "e⁻ + Ru(CO)4(NCMe) → Ru(CO)3(NCMe)⁻ (rearranged) + CO⁺ + e⁻", "eV": {"ωB97M-V": 13.28, "PBE0-D3(BJ)": 13.34, "r²SCAN-D4": 13.13, "B2GP-PLYP-D3(BJ)": 13.35}, "agreement": "They agree on its sign, and span 0.22 eV (2% of ωB97M-V's).", "of_which_eV": {"zero-point": -0.18, "spin–orbit": 0.0}}]}, {"parts": [{"species": "Ru(CO)4", "name": "tetracarbonylruthenium", "spins": {"Ru(CO)4": "singlet", "Ru(CO)4⁺": "doublet", "Ru(CO)4⁻": "doublet"}, "in_ωB97M-V_eV": {"adiabatic ionisation energy": 7.14, "adiabatic electron affinity": 1.7}}, {"species": "MeCN", "name": "acetonitrile", "spins": {"MeCN": "singlet", "MeCN⁺": "doublet"}, "in_ωB97M-V_eV": {"adiabatic ionisation energy": 11.86}, "notes": ["No form of MeCN⁻ was found that holds its electron and lies less than 1 eV above MeCN, in ωB97X-D3(BJ) and without zero-point energy."]}], "thresholds": [{"bond dissociation energy at 0 K": "Ru(CO)4(NCMe) → Ru(CO)4 + MeCN", "eV": {"ωB97M-V": 0.83, "PBE0-D3(BJ)": 0.88, "r²SCAN-D4": 0.94, "B2GP-PLYP-D3(BJ)": 0.93}, "agreement": "They agree on its sign, and span 0.11 eV (13% of ωB97M-V's).", "of_which_eV": {"zero-point": -0.06, "spin–orbit": 0.0}}, {"dissociative ionisation": "e⁻ + Ru(CO)4(NCMe) → Ru(CO)4⁺ + MeCN + 2 e⁻", "eV": {"ωB97M-V": 7.97, "PBE0-D3(BJ)": 8.36, "r²SCAN-D4": 8.66, "B2GP-PLYP-D3(BJ)": 8.72}, "agreement": "They agree on its sign, and span 0.75 eV (9% of ωB97M-V's).", "of_which_eV": {"zero-point": -0.05, "spin–orbit": 0.0}, "dissociation_energy_of_Ru(CO)4(NCMe)⁺_into_these_in_ωB97M-V_eV": 1.56}, {"dissociative ionisation": "e⁻ + Ru(CO)4(NCMe) → Ru(CO)4 + MeCN⁺ + 2 e⁻", "eV": {"ωB97M-V": 12.69, "PBE0-D3(BJ)": 12.67, "r²SCAN-D4": 12.62, "B2GP-PLYP-D3(BJ)": 12.99}, "agreement": "They agree on its sign, and span 0.37 eV (3% of ωB97M-V's).", "of_which_eV": {"zero-point": -0.2, "spin–orbit": 0.0}, "dissociation_energy_of_Ru(CO)4(NCMe)⁺_into_these_in_ωB97M-V_eV": 6.28}, {"dissociative attachment": "e⁻ + Ru(CO)4(NCMe) → Ru(CO)4⁻ + MeCN", "eV": {"ωB97M-V": -0.87, "PBE0-D3(BJ)": -1.04, "r²SCAN-D4": -1.18, "B2GP-PLYP-D3(BJ)": -1.03}, "of_which_eV": {"zero-point": -0.1, "spin–orbit": 0.0}}, {"ion pair": "e⁻ + Ru(CO)4(NCMe) → Ru(CO)4⁻ + MeCN⁺ + e⁻", "eV": {"ωB97M-V": 10.99, "PBE0-D3(BJ)": 10.74, "r²SCAN-D4": 10.5, "B2GP-PLYP-D3(BJ)": 11.03}, "agreement": "They agree on its sign, and span 0.53 eV (5% of ωB97M-V's).", "of_which_eV": {"zero-point": -0.23, "spin–orbit": 0.0}}]}], "notes": ["In ωB97M-V the lowest dissociative ionisation here is e⁻ + Ru(CO)4(NCMe) → Ru(CO)3(NCMe)⁺ + CO + 2 e⁻, at 7.30 eV. It's the lowest in the other methods too.", "In ωB97M-V the lowest dissociative attachment here is e⁻ + Ru(CO)4(NCMe) → Ru(CO)3(NCMe)⁻ (rearranged) + CO, at -0.93 eV. Another is lower in PBE0-D3(BJ), r²SCAN-D4 and B2GP-PLYP-D3(BJ).", "Of the thresholds given, the lowest whose ion keeps its own bonds is e⁻ + Ru(CO)4(NCMe) → Ru(CO)4⁻ + MeCN, at -0.87 eV."]}, "structures": [{"species": "Ru(CO)4(NCMe)", "spin": "singlet", "in_ωB97X-D3(BJ)": {"parts": [{"part": "Ru", "count": 1, "Hirshfeld_charge_e": 0.17}, {"part": "CO", "count": 3, "distances_Å": {"Ru–C": 1.948}, "Hirshfeld_charge_e": -0.1}, {"part": "CO", "count": 1, "distances_Å": {"Ru–C": 1.88}, "Hirshfeld_charge_e": -0.05}, {"part": "NCMe", "count": 1, "distances_Å": {"Ru–N": 2.095}, "Hirshfeld_charge_e": 0.19}], "angles_degrees": {"C–Ru–C": [91, 120], "C–Ru–N": [89, 180]}, "zero_point_energy_eV": 2.2, "atoms_Å": "Ru 0.000 0.000 0.000; C -0.475 1.439 -1.224; O -0.756 2.293 -1.935; C -1.404 -0.983 0.925; O -2.231 -1.555 1.473; C 0.136 1.215 1.429; O 0.218 1.953 2.298; C 1.865 -0.519 0.219; O 2.962 -0.820 0.355; C -0.334 -3.049 -3.560; C -0.231 -2.099 -2.455; N -0.149 -1.356 -1.589; H 0.400 -2.794 -4.337; H -1.345 -3.009 -3.989; H -0.136 -4.066 -3.193"}}, {"species": "Ru(CO)4(NCMe)⁺", "spin": "doublet", "⟨S²⟩_in_ωB97M-V": 0.75, "starts_relaxed": {"by the learned potential": 28, "by DFT": 2}, "in_ωB97X-D3(BJ)": {"parts": [{"part": "Ru", "count": 1, "Hirshfeld_charge_e": 0.33, "Hirshfeld_spin": 0.67}, {"part": "CO", "count": 2, "distances_Å": {"Ru–C": 1.991}, "Hirshfeld_charge_e": 0.11, "Hirshfeld_spin": 0.08}, {"part": "CO", "count": 1, "distances_Å": {"Ru–C": 1.927}, "Hirshfeld_charge_e": 0.08, "Hirshfeld_spin": 0.06}, {"part": "CO", "count": 1, "distances_Å": {"Ru–C": 1.985}, "Hirshfeld_charge_e": 0.09, "Hirshfeld_spin": 0.07}, {"part": "NCMe", "count": 1, "distances_Å": {"Ru–N": 2.092}, "Hirshfeld_charge_e": 0.28, "Hirshfeld_spin": 0.04}], "angles_degrees": {"C–Ru–C": [90, 95, 96, 169], "C–Ru–N": [89, 96, 169]}, "zero_point_energy_eV": 2.208, "atoms_Å": "Ru 0.000 0.000 0.000; C 0.591 1.393 -1.293; O 0.949 2.166 -2.033; C -0.953 -1.313 1.155; O -1.470 -2.076 1.805; C -0.201 1.347 1.363; O -0.306 2.135 2.168; C 1.828 -0.536 0.557; O 2.868 -0.814 0.901; C -0.390 -3.017 -3.575; C -0.254 -2.084 -2.463; N -0.151 -1.351 -1.589; H -0.300 -2.468 -4.524; H -1.374 -3.504 -3.524; H 0.402 -3.778 -3.513"}}, {"species": "Ru(CO)4(NCMe)⁻", "spin": "doublet", "⟨S²⟩_in_ωB97M-V": 0.75, "starts_relaxed": {"by the learned potential": 25, "by DFT": 7}, "in_ωB97X-D3(BJ)": {"parts": [{"part": "Ru", "count": 1, "Hirshfeld_charge_e": 0.09, "Hirshfeld_spin": 0.54}, {"part": "CO", "count": 2, "distances_Å": {"Ru–C": 1.916}, "Hirshfeld_charge_e": -0.28, "Hirshfeld_spin": 0.13}, {"part": "CO", "count": 1, "distances_Å": {"Ru–C": 1.856}, "Hirshfeld_charge_e": -0.22, "Hirshfeld_spin": 0.06}, {"part": "CO", "count": 1, "distances_Å": {"Ru–C": 1.929}, "Hirshfeld_charge_e": -0.26, "Hirshfeld_spin": 0.13}, {"part": "NCMe", "count": 1, "distances_Å": {"Ru–N": 6.506}, "Hirshfeld_charge_e": -0.05, "Hirshfeld_spin": 0.0}], "angles_degrees": {"C–Ru–C": [97, 98, 118, 119], "C–Ru–N": [65, 67, 165]}, "zero_point_energy_eV": 2.116, "atoms_Å": "Ru 0.000 0.000 0.000; C 1.191 0.151 -1.493; O 1.830 0.259 -2.458; C -0.888 -1.676 0.270; O -1.495 -2.663 0.363; C -1.433 0.888 -0.777; O -2.330 1.425 -1.284; C 0.246 1.175 1.510; O 0.333 1.923 2.391; C -1.375 -1.591 -3.284; C -1.777 -2.314 -4.493; N -2.093 -2.882 -5.444; H -0.541 -2.099 -2.781; H -2.213 -1.530 -2.577; H -1.052 -0.572 -3.535"}}], "notes_on_the_results": {"doubts": ["ωB97M-V lies 0.45 eV outside the other functionals' range for e⁻ + Ru(CO)4(NCMe) → Ru(CO)3(NCMe)⁺ + CO + 2 e⁻ (and over 0.3 eV for 1 more threshold), so the main value is unsure. In smaller compounds of transition metals where it did so, CCSD(T) usually lay towards the others."]}, "run_times": ["ωB97X-D3(BJ) relaxations of a neutral species, with its vibrations, and its single points in four functionals and with spin–orbit coupling, and its ions at that structure, its Hartree–Fock orbitals and its dipole in small fields, in PySCF (15 atoms): 1,309 s on 16 vCPUs (AMD EPYC).", "search over the ions' shapes, conformers and spins, with the learned potential OrbMol-v2, 4 runs (6 to 15 atoms): 21 to 118 s each on 4 vCPUs (AMD EPYC, Intel Xeon).", "ωB97X-D3(BJ) relaxations of a cation, with its vibrations, and its single points in four functionals and with spin–orbit coupling, in PySCF (15 atoms): 1,150 s on 16 vCPUs (AMD EPYC).", "ωB97X-D3(BJ) relaxations of an anion, with its vibrations, and its single points in four functionals and with spin–orbit coupling, in PySCF (15 atoms): 2,177 s on 16 vCPUs (AMD EPYC).", "ωB97X-D3(BJ) relaxations of an anion, with a single point in ωB97M-V, in PySCF (15 atoms): 1,242 s on 8 vCPUs (AMD EPYC).", "ωB97X-D3(BJ) relaxations of an anion, with its vibrations, and its single points in four functionals and with spin–orbit coupling, in PySCF, 4 runs (9 to 15 atoms): 954 to 2,458 s each on 8 vCPUs (AMD EPYC, Intel Xeon).", "ωB97X-D3(BJ) relaxations of a neutral species, with its vibrations, and its single points in four functionals and with spin–orbit coupling, and its ions at that structure, its Hartree–Fock orbitals and its dipole in small fields, in PySCF, 2 runs (9 to 13 atoms): 1,235 to 1,461 s each on 8 vCPUs (AMD EPYC, Intel Xeon).", "ωB97X-D3(BJ) relaxations of a cation, with its vibrations, and its single points in four functionals and with spin–orbit coupling, in PySCF, 2 runs (9 to 13 atoms): 1,175 to 1,551 s each on 8 vCPUs (AMD EPYC).", "ωB97X-D3(BJ) relaxations of a neutral species, with its vibrations, and its single points in four functionals and with spin–orbit coupling, and its ions at that structure, its Hartree–Fock orbitals and its dipole in small fields, in PySCF, 2 runs (2 to 6 atoms): 21 to 127 s each on 4 vCPUs (AMD EPYC).", "ωB97X-D3(BJ) relaxations of a cation, with its vibrations, and its single points in four functionals and with spin–orbit coupling, in PySCF, 2 runs (2 to 6 atoms): 26 to 126 s each on 4 vCPUs (AMD EPYC).", "ωB97X-D3(BJ) relaxations of an anion, in PySCF, 2 runs (2 to 6 atoms): 14 to 135 s each on 4 vCPUs (AMD EPYC)."]}